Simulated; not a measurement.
{"formula": "Cs3Cr2SnCl9", "space_group": "C2", "property": "Bader charges", "method": {"name": "r²SCAN+U+rVV10 (U = 1 eV on Cr), with Bader's analysis of the density", "program": "our DFT code", "known_error": "In our tests on over 100 crystals, our DFT code's and VASP's mean charges of an element differed by 0.01 e in the median, and by about 0.3 e at most, in perchlorates, where our DFT code's match a calculation with all the electrons."}, "notes": ["A Bader charge is not an oxidation state: in a salt it's usually smaller, and in an alloy it also counts how the atoms share the space.", "Our own script averages the atoms' charges, and gives any maximum of the density on a bond between two like atoms of a non-metal or metalloid to those atoms.", "The values leave out spin–orbit coupling.", "The remaining notes are on the crystal's structure and ground state.", "In our tests on five chlorides and bromides, the gap in r²SCAN with a U was up to 1.5 eV too narrow.", "r²SCAN+U+rVV10 can choose the wrong magnetic order, or give one to a crystal that really has none.", "With a U, an order of the d orbitals can distort a crystal far more than it really does."], "caution": "The crystal's structure or ground state is in some doubt; see the notes after the results.", "structure": {"cell": {"a": 12.617, "b": 7.442, "c": 9.093, "beta": 92.01}, "sites": [["Cs", "2a", 0, 0, 0], ["Cs", "4c", 0.1671, 0.4988, 0.6693], ["Cr", "4c", 0.165, 0.5001, 0.153], ["Sn", "2b", 0, 0.0014, 0.5], ["Cl", "2a", 0, 0.5047, 0], ["Cl", "4c", 0.0818, 0.7538, 0.3355], ["Cl", "4c", 0.0904, 0.2756, 0.3046], ["Cl", "4c", 0.179, 0.0009, 0.6848], ["Cl", "4c", 0.2417, 0.7308, 0.008]], "relaxed_in": "r²SCAN+U+rVV10 (U = 1 eV on Cr)", "starting_structure": "a calculated one from the Alexandria database"}, "values": {"mean_charges_e": {"Cs": 0.88, "Cr": 1.39, "Sn": 1.35, "Cl": -0.75}, "mean_basin_volumes_Å3": {"Cs": 36.9, "Cr": 11.6, "Sn": 21.0, "Cl": 30.2}}, "ground_state": {"method": "r²SCAN+U+rVV10", "program": "our DFT code", "energy_above_hull_meV_per_atom": 21, "magnetic_order": "ferromagnetic", "kind_of_order_is_decided_in_this_method": false}, "notes_on_the_results": {"notes": ["The remaining notes are on the crystal's structure and ground state.", "The crystal's relaxation began in space group P-3m1 with 15 atoms in the primitive cell, and didn't keep that symmetry.", "The magnetic order is undecided, since the lowest states are too close to rank with confidence."]}, "run_times": {"this_property": ["Our DFT code, r²SCAN+U+rVV10 single point with Bader charges (30 atoms, 45 k-points, spin-polarised): 3.6 min on 16 vCPUs (Intel Xeon)."]}}